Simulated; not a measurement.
{"formula": "Bi2O2Se", "space_group": "C2/c", "property": "refractive index and optical absorption", "method": {"name": "r²SCAN+rVV10 by independent particles, moved to HSE06's gap, without excitons, local fields, phonons or spin–orbit coupling", "program": "dft", "known_error": "In our tests on 54 crystals with direct gaps over 1.2 eV, it missed the refractive index measured below the gap by 3% on average, while Abbe numbers were about a quarter too high, and absorption near the edge was often only half the measured."}, "notes": ["Local fields would lower the index and the absorption most for light polarised perpendicular to its layers. In our tests on four layered semiconductors, that index less the one within the layers was 0.2 to 0.6 too high, so a large birefringence may be half the real one, and a small one many times too small or of the wrong sign. If p, d or f levels of Bi form a band edge, spin–orbit coupling mixes them, which can shrink the spread between polarisations.", "The onsets share the error of HSE06's gap. In our tests on 56 compounds of Tl, Pb or Bi, HSE06 without spin–orbit coupling missed the measured gap by 0.5 eV on average, and was usually too wide.", "Coordinates of k are in the reciprocal axes of the conventional cell.", "The remaining notes are on the crystal's structure and ground state.", "Without spin–orbit coupling, the gap in r²SCAN+rVV10 of a compound of Pb, Bi or Po can be far wider than the real one, as it is in PbTe and Bi₂Te₃.", "With spin–orbit coupling a gap in r²SCAN+rVV10 is usually too narrow, so it needn't be nearer the real one than the gap without."], "caution": "Some of these results are doubtful; see the notes after them.", "structure": {"cell": {"a": 9.985, "b": 6.789, "c": 6.963, "beta": 123.51}, "sites": [["Bi", "8f", 0.1355, 0.1845, 0.1679], ["O", "8f", 0.1146, 0.0965, 0.4808], ["Se", "4e", 0, 0.576, 0.25]], "relaxed_in": "r²SCAN+rVV10", "starting_structure": "a calculated one from the Alexandria database"}, "values": {"refractive_index_at_long_wavelengths": 3.13, "electronic_permittivity": 9.8, "refractive_index_at_589_nm": 3.8, "refractive_index_at_589_nm_by_polarisation": {"along b": 3.59, "perpendicular to the bc plane": 3.6, "along c": 4.19}, "birefringence_at_long_wavelengths": 0.399, "birefringence_at_589_nm": 0.602, "abbe_number": null, "onset_of_direct_absorption_at_1_per_μm_eV": 1.92, "onset_above_band_gap_eV": 0.31, "onset_of_direct_absorption_at_10_per_μm_eV": 2.44, "direct_absorption_at_589_nm_per_μm": 3.4, "efficiency_of_an_ideal_solar_cell_0.5_μm_thick_by_direct_absorption_percent": 19.4}, "measured": ["Measured on Bi2O2Se (I4/mmm): electronic permittivity 13.3 (single crystal, in the basal plane, infrared reflectivity fit)."], "ground_state": {"method": "r²SCAN+rVV10", "program": "dft", "energy_above_hull_meV_per_atom": 127, "magnetic_order": "none"}, "notes_on_the_results": {"notes": ["Every transition is moved up by 0.37 eV, which makes the least direct gap 1.91 eV, as in HSE06. The band gap in HSE06 is 1.61 eV, and without phonons nothing is absorbed between the two.", "The transition across r²SCAN+rVV10's least direct gap, at a point near k = (0.56, 0.08, 0.16), is allowed: its Kane energy 2|p|²/m is 1.33 eV, as a mean over polarisations.", "Some polarisation reaches 1 per μm at 1.91 eV, and at 2.24 eV all of them do, a spread of 0.33 eV. The first polarisation lies at 6° from c and the last along b, 90° apart.", "Up to 9 eV, the mean ε₂, smoothed, has a peak of 12 at 3.4 eV.", "Light of 589 nm lies above the direct gap, so the index there is the real part of a complex one, which we haven't tested and which can change fast with the wavelength. The mean index rises by 0.5068 from 656 to 486 nm, for an Abbe number of 5.5, which doesn't count, since the crystal absorbs at or near those wavelengths.", "Sunlight (AM1.5G) offers 25.1 mA/cm² above the band gap of 1.61 eV, of which a film 500 nm thick on a mirror, with no reflection at its front, absorbs 16.2 by direct transitions. With only the radiative loss of a perfect absorber with that gap, a film's efficiency would be 19.4%.", "Spin–orbit coupling, which is left out, narrows the least direct gap by 0.20 eV, and may move the onsets by as much. The absorption at 589 nm could then be much stronger.", "The remaining notes are on the crystal's structure and ground state.", "The crystal lies 127 meV per atom above another structure of this formula, one from the Materials Project in space group I4/mmm."]}, "run_times": {"this_property": ["HSE06 single point with band energies (10 atoms, 80 k-points, bands at 10 k-points): 30 s on 16 vCPUs (AMD EPYC).", "r²SCAN+rVV10 single point with independent-particle optics, 2 runs (10 atoms, 80 k-points): 16 s (1 k-point for the optics, 17 empty bands) and 5.5 min (39 empty bands) on 4 vCPUs (AMD EPYC).", "Together these used 31 vCPU-minutes."]}}